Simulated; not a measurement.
{"formula": "EuGaTeO6", "space_group": "P312", "property": "electric field gradients and quadrupole couplings", "method": {"name": "r²SCAN", "program": "dft", "known_error": "In our tests on 74 crystals, none a known magnet or with a U, 83 quadrupole couplings lay typically 10% from the measured ones, but small ones can be far off, and in four salts with nearly degenerate d orbitals Fe's Mössbauer splittings were mostly 1.6 to 3 times too large."}, "notes": ["The gradients are for atoms at rest. Vzz is the tensor's principal value of largest size. A coupling is the size of eQVzz/h, for the isotope's tabulated quadrupole moment Q (Stone, IAEA, INDC(NDS)-0833, 2021).", "Spin–orbit coupling is left out, which can move the gradients at and beside Eu and Te. In our tests it moved some heavy elements' by next to nothing, and Bi's in Bi₂Se₃ by over half.", "The remaining notes are on the crystal's structure and ground state.", "r²SCAN puts Eu's filled 4f levels too high, which narrows the gap of a compound of divalent Eu or closes it, and its volume can be 5% too small. It also binds trivalent Eu too weakly, by about 0.6 eV for each Eu atom beyond its usual error, in our test against measurement.", "Beside the open 4f shell of trivalent Ce, Eu or Yb, the gap in r²SCAN usually opens at the 4f levels, and was 4 to 8 times too narrow in our tests on five oxides.", "r²SCAN can choose the wrong magnetic order, or give one to a crystal that really has none."], "caution": "The crystal's structure or ground state is in some doubt; see the notes after the results.", "structure": {"cell": {"a": 5.122, "c": 5.02}, "sites": [["Eu", "1a", 0, 0, 0], ["Ga", "1d", "1/3", "2/3", 0.5], ["Te", "1f", "2/3", "1/3", 0.5], ["O", "6l", 0.3704, 0.0081, 0.7149]], "relaxed_in": "r²SCAN", "starting_structure": "a calculated one, made by putting other elements into a structure from the Materials Project or the Crystallography Open Database and relaxing it with the learned potential PET-OMat"}, "values": {"sites": {"Eu": {"Vzz_1e21_V_per_m2": null}, "Ga": {"Vzz_1e21_V_per_m2": 1.8, "asymmetry": 0.03, "Vzz_axis": "along c", "isotope": "69Ga", "quadrupole_coupling_size_MHz": 7.46, "highest_NQR_line_MHz": 3.73}, "Te": {"Vzz_1e21_V_per_m2": 2.24, "asymmetry": 0.18}, "O": {"Vzz_1e21_V_per_m2": 9.87, "asymmetry": 0.76, "isotope": "17O", "quadrupole_coupling_size_MHz": 6.11, "highest_NQR_line_MHz": 1.68}}}, "ground_state": {"method": "r²SCAN", "program": "dft", "energy_above_hull_meV_per_atom": 0, "magnetic_order": "ferromagnetic"}, "notes_on_the_results": {"notes": ["In 10²¹ V/m², Vzz comes out as −7.84 (asymmetry 0.59) at Eu. That isn't given as a value, since the f shell isn't half full, and this calculation can't be relied on for which of its orbitals are filled.", "By Löwdin's projections, Ga's p orbital along the axis of Vzz holds 0.42 electrons, and the two across it 0.44 each on average. These counts move charge from anions to cations, so they compare only between sites with like neighbours, and to about 0.03 electron. In our tests an imbalance of under 0.2 electron followed the gradient poorly.", "The gradients are those of the magnetic state, whose order, uneven filling of the orbitals or slight distortion can give a site a gradient or an asymmetry that the structure's symmetry forbids. Where it makes a site's atoms differ, the largest is given. Vzz runs from +9.53 to +9.87 at O. An NQR line leaves out the hyperfine field of that order, which would split it.", "The remaining notes are on the crystal's structure and ground state.", "Its Eu has a moment of about 6 μB, which marks it as trivalent, or nearly so. The real trivalent ion has no moment in its ground state, since its orbital moment, which is left out here, cancels its spin. r²SCAN also puts its one empty majority-spin 4f level at or just above the Fermi level, which closes any real gap or makes it far too narrow.", "A distortion to a lower symmetry strains the crystal by up to 0.7% and shifts atoms by up to 0.01 Å, which is averaged out in the structure that is given."]}, "run_times": {"this_property": ["r²SCAN single point with electric field gradients (9 atoms, 360 k-points, spin-polarised): 67 s on 16 vCPUs (Intel Xeon).", "r²SCAN single point (9 atoms, 360 k-points, spin-polarised): 82 s on 16 vCPUs (Intel Xeon).", "Together these used 40 vCPU-minutes."]}}